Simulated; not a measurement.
{"material": "amorphous Si₅₆Mg₄₄ oxynitride with 21% N", "family": "silicate glasses and oxynitrides", "design": {"base": "Si", "second": "Mg", "second_percent": 44, "third": null, "third_percent": 0, "fourth": null, "fourth_percent": 0, "nitrogen": 21}, "nominal_atomic_percent": {"Mg": 18.24, "N": 12.29, "O": 46.24, "Si": 23.22}, "method": "One cell of this glass, which learned potentials quenched from the melt and DFT then relaxed. One cell's values scatter about the glass's. Springs kept the hot anions from pairing. So fast a quench leaves more disorder than a real glass has, and the composition may really crystallise or unmix. VASP then calculated the cells in r²SCAN+rVV10 at one k-point, without spin. A cell counts as relaxed if no force is over 0.15 eV/Å. A learned potential proposes how the ions follow a strain or a field, and directions in which it slides are pinned. That can leave one cell's modulus a fifth too high. The moduli are Voigt's averages, an upper bound. Neighbours are counted within 1.32 times the cation's usual distance to its three nearest anions, and their means are over the cations. The mean bond length averages each kind of bond's median. The formation energy is from the elements' crystals and molecules, whose runs had their own cutoff and k-meshes, with no correction. The electrons' responses are plain r²SCAN's. The spectrum is of independent electrons on a finer mesh, with the empty bands raised by HSE06's shift. Tauc's line is fitted where α is 30,000 to 200,000 per cm, and no gap is given where it ends well below the cells' lowest transitions. The index is at 633 nm, from ε∞ in a finite field, with that spectrum's dispersion.", "check_against_measurements": {"summary": "Against measurements on dense films and bulk glasses of oxides and oxynitrides, this method's mean error, and its root-mean-square error in a change, were: density 1% low and 5% (45 cases); Young's modulus 18% low and 21% (29 cases); index 1% high and 3% (34 cases); dielectric constant κ 3% low and 37% (76 cases); Tauc gap 13% low and 23% (31 cases, and 1 with no value). Over amorphous materials of all sorts, they were 1% high and 2% for 50 bond lengths, and 1% high and 13% for 53 coordination numbers. No formation energy or thermal conductivity was compared.", "properties": {"density": {"bar": "met", "least_change_taken_as_resolved": "12%"}, "Young's modulus": {"bar": "missed, with an error in a change of 21% (23% among films), against a bar of 11% and 64% for predicting no change", "least_change_taken_as_resolved": "26%"}, "refractive index": {"bar": "missed, with an error in a change of 4.1% among films, against a bar of 3.5% and 19% for predicting no change", "least_change_taken_as_resolved": "7%"}, "dielectric constant κ": {"bar": "missed, with an error in a change of 37% (45% among films), against a bar of 15% and 90% for predicting no change", "least_change_taken_as_resolved": "45%"}, "Tauc gap": {"bar": "missed, with an error in a change of 23%, against a bar of 9% and 39% for predicting no change", "least_change_taken_as_resolved": "26%"}, "mean bond length": {"bar": "missed, with an error in a change of 2.7% among films, against a bar of 2% and 22% for predicting no change", "least_change_taken_as_resolved": "4%"}, "mean coordination number": {"bar": "missed, with an error in a change of 13% (15% among films), against a bar of 10% and 69% for predicting no change", "least_change_taken_as_resolved": "17%"}}}, "atoms_in_the_cell": {"Mg": 18, "N": 12, "O": 46, "Si": 23}, "density_g_per_cm3": 2.728, "youngs_modulus_gpa": 108.008, "mean_coordination": 4.195, "mean_bond_length_angstrom": 1.825, "formation_energy_ev_per_atom": -2.553, "bulk_modulus_gpa": 76.533, "shear_modulus_gpa": 42.698, "failures": [], "structure_from_the_learned_potential": {"cubic_cell_side_angstrom": 10.67, "positions_angstrom": {"Mg": [[5.643, 8.372, 1.488], [3.057, 4.802, 5.488], [6.461, 1.154, 10.086], [8.331, 4.073, 9.632], [2.196, 1.499, 4.679], [5.48, 2.026, 4.682], [8.276, 9.928, 5.506], [1.25, 8.775, 1.239], [1.454, 4.643, 9.373], [1.766, 6.332, 2.528], [6.974, 6.096, 0.524], [0.346, 3.971, 6.407], [10.297, 9.189, 7.492], [4.332, 3.676, 0.208], [4.842, 5.653, 2.825], [9.808, 4.692, 0.957], [2.38, 9.196, 6.501], [4.977, 0.091, 6.793]], "N": [[3.744, 2.941, 4.417], [7.771, 2.227, 8.677], [0.619, 6.509, 9.215], [7.418, 8.21, 0.489], [5.022, 10.32, 8.934], [2.181, 10.419, 2.098], [4.354, 8.691, 6.831], [9.225, 8.35, 8.985], [8.208, 0.789, 4.068], [6.28, 8.225, 4.851], [6.323, 9.936, 2.584], [10.319, 3.704, 9.993]], "O": [[3.313, 2.324, 1.535], [2.829, 0.488, 10.301], [1.17, 4.684, 4.78], [4.083, 8.812, 3.309], [1.139, 7.847, 6.868], [4.799, 2.153, 9.787], [8.577, 8.067, 3.07], [3.071, 4.839, 2.545], [1.545, 8.132, 3.195], [6.376, 4.019, 7.103], [5.489, 3.886, 1.786], [1.224, 2.175, 6.263], [8.922, 6.001, 10.5], [4.189, 6.364, 4.861], [10.146, 8.039, 0.826], [3.242, 5.105, 10.13], [10.037, 0.907, 9.434], [7.931, 6.098, 7.514], [6.449, 8.188, 8.663], [0.867, 1.698, 0.724], [1.466, 2.723, 3.158], [6.214, 1.558, 6.462], [2.322, 7.211, 0.824], [1.453, 2.307, 8.841], [7.107, 3.129, 3.688], [10.204, 5.826, 6.649], [3.363, 1.194, 7.657], [1.834, 5.105, 7.324], [8.913, 0.064, 7.179], [7.11, 1.626, 1.52], [5.021, 0.114, 4.831], [9.738, 3.212, 3.903], [4.867, 6.63, 0.91], [2.295, 10.202, 4.816], [8.86, 10.246, 1.676], [6.503, 5.126, 9.447], [7.959, 4.09, 1.166], [3.911, 7.737, 9.424], [1.206, 10.469, 7.516], [6.586, 6.492, 2.708], [7.712, 10.431, 9.55], [9.09, 8.249, 6.109], [0.262, 5.058, 2.398], [5.377, 6.328, 7.093], [8.126, 6.18, 4.899], [8.46, 2.824, 6.042]], "Si": [[5.009, 7.382, 5.88], [7.19, 2.625, 7.139], [0.454, 3.961, 3.547], [7.711, 8.748, 9.553], [6.488, 5.458, 7.863], [1.691, 1.319, 7.553], [8.718, 8.618, 1.515], [0.225, 2.175, 9.983], [0.86, 6.444, 7.556], [5.443, 9.53, 3.937], [7.64, 0.299, 2.521], [8.663, 0.756, 8.602], [8.833, 6.679, 6.297], [2.505, 9.416, 3.405], [7.408, 7.229, 3.875], [6.928, 3.223, 2.024], [3.072, 3.259, 2.924], [8.444, 2.404, 4.455], [4.885, 8.68, 8.499], [9.922, 7.164, 9.923], [3.537, 6.648, 10.6], [2.303, 1.032, 1.087], [3.959, 0.884, 9.22]]}}, "structure_relaxed_by_dft": {"cubic_cell_side_angstrom": 10.656, "positions_angstrom": {"Mg": [[5.621, 8.378, 1.457], [3.042, 4.783, 5.492], [6.459, 1.158, 10.068], [8.323, 4.095, 9.611], [2.185, 1.504, 4.669], [5.467, 2.022, 4.685], [8.264, 9.919, 5.499], [1.244, 8.776, 1.245], [1.465, 4.628, 9.36], [1.746, 6.34, 2.527], [6.967, 6.081, 0.547], [0.336, 3.956, 6.42], [10.29, 9.175, 7.471], [4.352, 3.685, 0.186], [4.828, 5.66, 2.831], [9.793, 4.679, 0.951], [2.378, 9.185, 6.491], [4.978, 0.086, 6.779]], "N": [[3.741, 2.948, 4.415], [7.778, 2.223, 8.666], [0.635, 6.498, 9.214], [7.409, 8.199, 0.483], [5.022, 10.303, 8.931], [2.183, 10.416, 2.099], [4.351, 8.675, 6.817], [9.219, 8.334, 8.968], [8.191, 0.781, 4.064], [6.273, 8.199, 4.835], [6.306, 9.922, 2.567], [10.302, 3.705, 9.955]], "O": [[3.307, 2.344, 1.52], [2.83, 0.502, 10.287], [1.147, 4.667, 4.791], [4.069, 8.796, 3.309], [1.142, 7.83, 6.856], [4.806, 2.16, 9.758], [8.566, 8.05, 3.066], [3.057, 4.853, 2.544], [1.526, 8.136, 3.201], [6.367, 4.012, 7.098], [5.468, 3.886, 1.79], [1.209, 2.163, 6.255], [8.906, 5.988, 10.477], [4.18, 6.349, 4.848], [10.134, 8.02, 0.831], [3.239, 5.101, 10.119], [10.04, 0.896, 9.424], [7.914, 6.083, 7.512], [6.446, 8.177, 8.638], [0.864, 1.706, 0.724], [1.467, 2.734, 3.148], [6.216, 1.55, 6.456], [2.316, 7.216, 0.83], [1.468, 2.301, 8.833], [7.088, 3.125, 3.693], [10.191, 5.812, 6.659], [3.366, 1.187, 7.635], [1.84, 5.084, 7.316], [8.914, 0.065, 7.163], [7.096, 1.628, 1.523], [5.024, 0.108, 4.826], [9.712, 3.198, 3.868], [4.859, 6.63, 0.915], [2.291, 10.199, 4.819], [8.851, 10.234, 1.672], [6.474, 5.118, 9.45], [7.941, 4.09, 1.168], [3.905, 7.722, 9.406], [1.21, 10.444, 7.524], [6.591, 6.453, 2.701], [7.704, 10.416, 9.531], [9.072, 8.237, 6.105], [0.254, 5.064, 2.394], [5.354, 6.312, 7.086], [8.126, 6.155, 4.895], [8.461, 2.825, 6.035]], "Si": [[5.001, 7.368, 5.866], [7.19, 2.622, 7.132], [0.442, 3.96, 3.541], [7.705, 8.731, 9.534], [6.466, 5.45, 7.861], [1.693, 1.312, 7.545], [8.705, 8.605, 1.513], [0.227, 2.177, 9.966], [0.868, 6.429, 7.556], [5.437, 9.511, 3.926], [7.628, 0.298, 2.517], [8.664, 0.751, 8.592], [8.822, 6.662, 6.296], [2.497, 9.413, 3.405], [7.402, 7.203, 3.869], [6.91, 3.223, 2.031], [3.078, 3.27, 2.918], [8.431, 2.396, 4.448], [4.878, 8.666, 8.484], [9.917, 7.151, 9.908], [3.528, 6.645, 10.589], [2.3, 1.044, 1.089], [3.961, 0.885, 9.205]]}}, "run_times": ["melt and quench on the learned potential PET-MAD-S 1.6 (with VASP's single points, to correct its pressure), 6 runs (96 to 99 atoms): 2,886 to 4,764 s each on 4 vCPUs (AMD EPYC, Intel Xeon).", "r²SCAN+rVV10 relaxation in VASP, 6 runs (96 to 99 atoms): 209 to 421 s each on 16 vCPUs (AMD EPYC).", "r²SCAN response to a field in VASP, 4 runs (96 to 99 atoms): 424 to 922 s each on 16 vCPUs (AMD EPYC, Intel Xeon).", "r²SCAN+rVV10 force constants in VASP, 4 runs (96 to 99 atoms): 357 to 419 s each on 16 vCPUs (AMD EPYC, Intel Xeon).", "r²SCAN+rVV10 elastic constants in VASP, 6 runs (96 to 99 atoms): 604 to 929 s each on 16 vCPUs (AMD EPYC).", "HSE06 levels in VASP, 4 runs (96 to 99 atoms): 83 to 136 s each on 16 vCPUs (AMD EPYC).", "r²SCAN optical spectrum in VASP, 4 runs (96 to 99 atoms): 357 to 696 s each on 16 vCPUs (AMD EPYC)."]}